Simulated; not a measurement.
{"formula": "Mg2Pd3In5", "space_group": "Cmc2_1", "property": "electric field gradients and quadrupole couplings", "method": {"name": "r²SCAN", "program": "our DFT code", "known_error": "In our tests on 74 crystals, 83 quadrupole couplings of various elements lay typically 10% from the measured ones, and within 25% four times in five, though small ones can be far off."}, "notes": ["The gradients are for atoms at rest. Vzz is the tensor's principal value of largest size. A coupling is the size of eQVzz/h, for the isotope's tabulated quadrupole moment Q (Stone, IAEA, INDC(NDS)-0833, 2021). A site's number counts its element's sites in the structure's order.", "Spin–orbit coupling is left out, which can move the gradients at and beside In. In our tests it moved some heavy elements' by next to nothing, and Bi's in Bi₂Se₃ by over half."], "caution": "Some of these results are doubtful; see the notes after them.", "structure": {"cell": {"a": 4.494, "b": 29.205, "c": 6.189}, "sites": [["Mg", "4a", 0, 0.017, 0], ["Mg", "4a", 0, 0.3492, 0.0885], ["Pd", "4a", 0, 0.1132, 0.7954], ["Pd", "4a", 0, 0.2888, 0.7544], ["Pd", "4a", 0, 0.4635, 0.7731], ["In", "4a", 0, 0.0876, 0.3685], ["In", "4a", 0, 0.2028, 0.9836], ["In", "4a", 0, 0.2148, 0.4891], ["In", "4a", 0, 0.374, 0.5745], ["In", "4a", 0, 0.4464, 0.218]], "relaxed_in": "r²SCAN", "starting_structure": "a calculated one from the Alexandria database"}, "values": {"sites": {"Mg1": {"Vzz_1e21_V_per_m2": 1.1, "asymmetry": 0.03, "isotope": "25Mg", "quadrupole_coupling_size_MHz": 5.29, "highest_NQR_line_MHz": 1.59}, "Mg2": {"Vzz_1e21_V_per_m2": 2.52, "asymmetry": 0.5, "isotope": "25Mg", "quadrupole_coupling_size_MHz": 12.1, "highest_NQR_line_MHz": 3.48}, "Pd1": {"Vzz_1e21_V_per_m2": 2.7, "asymmetry": 0.19, "isotope": "105Pd", "quadrupole_coupling_size_MHz": 43.1, "highest_NQR_line_MHz": 12.8}, "Pd2": {"Vzz_1e21_V_per_m2": 1.04, "asymmetry": 0.47, "isotope": "105Pd", "quadrupole_coupling_size_MHz": 16.6, "highest_NQR_line_MHz": 4.79}, "Pd3": {"Vzz_1e21_V_per_m2": 4.14, "asymmetry": 0.5, "isotope": "105Pd", "quadrupole_coupling_size_MHz": 66.1, "highest_NQR_line_MHz": 19.0}, "In1": {"Vzz_1e21_V_per_m2": 13.7, "asymmetry": 0.1, "Vzz_axis": "at 65° to its shortest bond (to Pd)", "isotope": "115In", "quadrupole_coupling_size_MHz": 256, "highest_NQR_line_MHz": 42.6}, "In2": {"Vzz_1e21_V_per_m2": -1.97, "asymmetry": 0.98, "isotope": "115In", "quadrupole_coupling_size_MHz": 36.8, "highest_NQR_line_MHz": 5.63}, "In3": {"Vzz_1e21_V_per_m2": 14.3, "asymmetry": 0.39, "Vzz_axis": "at 76° to its shortest bond (to Pd)", "isotope": "115In", "quadrupole_coupling_size_MHz": 266, "highest_NQR_line_MHz": 43.8}, "In4": {"Vzz_1e21_V_per_m2": -3.12, "asymmetry": 0.19, "Vzz_axis": "towards a neighbouring Pd", "isotope": "115In", "quadrupole_coupling_size_MHz": 58.3, "highest_NQR_line_MHz": 9.68}, "In5": {"Vzz_1e21_V_per_m2": -9.67, "asymmetry": 0.99, "isotope": "115In", "quadrupole_coupling_size_MHz": 180, "highest_NQR_line_MHz": 27.5}}}, "ground_state": {"method": "r²SCAN", "program": "our DFT code", "energy_above_hull_meV_per_atom": 64, "magnetic_order": "none"}, "notes_on_the_results": {"notes": ["At In2, a coarser mesh of k-points changes the gradient by 5%.", "By Löwdin's projections, In1's p orbital along the axis of Vzz holds 0.63 electrons, and the two across it 0.85 each on average; In3's p orbital along the axis of Vzz holds 0.66 electrons, and the two across it 0.77 each on average; In5's p orbital along the axis of Vzz holds 0.93 electrons, and the two across it 0.81 each on average. These counts move charge from anions to cations, so they compare only between sites with like neighbours, and to about 0.03 electron. In our tests such counts followed large changes of a gradient, but not always those of about 10%.", "The gradient at Pd1, Pd2 and Pd3 is what is left of large parts that cancel. In our repeats of gradients over 0.3 × 10²¹ V/m² that passed our other checks, our DFT code's and VASP's sizes differed by over a quarter at 3 of 36 sites of Pd and 12 of 55 of Pt.", "At Mg1, Mg2, Pd1, Pd2 and Pd3, a coarser mesh of k-points may change the gradient by up to a quarter, or by 0.04 × 10²¹ V/m² where it is small.", "Where the asymmetry is near 1, Vzz's sign and axis say little."]}, "run_times": {"this_property": ["Our DFT code, r²SCAN single point with electric field gradients, 2 runs (20 atoms): 1.7 min (336 k-points) and 2.4 min (560 k-points) on 16 vCPUs (Intel Xeon).", "Our DFT code, r²SCAN single point (20 atoms, 336 k-points): 73 s on 16 vCPUs (Intel Xeon).", "Together these used 85 vCPU-minutes."]}}